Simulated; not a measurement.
{"formula": "Y2ScTe4", "space_group": "C2/m", "property": "magnetic moments under pressure", "method": {"name": "r²SCAN+rVV10, from cells of slightly less and more volume with the shape and atoms relaxed, at 0 K", "program": "dft", "known_error": "In our tests of r²SCAN on three strongly magnetic metals, the net moment's fall with pressure was within 12% of the measured one in two of them, but three times too small in YFe₂, and in 29 crystals whose d ln m/d ln V was 1 or more, another meta-GGA found no magnetic order in half, and typically differed by a factor of two in the rest."}, "notes": ["The values leave out spin–orbit coupling."], "caution": "The crystal's structure or ground state is in some doubt; see the notes after the results.", "structure": {"cell": {"a": 15.623, "b": 4.276, "c": 7.52, "beta": 118.29}, "sites": [["Y", "4i", 0.2581, 0, 0.2726], ["Sc", "2a", 0, 0, 0], ["Te", "4i", 0.1132, 0, 0.4401], ["Te", "4i", 0.3761, 0, 0.036]], "relaxed_in": "r²SCAN+rVV10", "starting_structure": "a calculated one from the Alexandria database"}, "values": {"log_moment_slope_with_log_volume": 6.2, "hydrostatic_bulk_modulus_GPa": 43.0}, "ground_state": {"method": "r²SCAN+rVV10", "program": "dft", "energy_above_hull_meV_per_atom": 23, "magnetic_order": "antiferromagnetic"}, "notes_on_the_results": {"notes": ["With 2% less and more volume (steps of 0.02 in ln V), and the shape and atoms relaxed, in the same magnetic order, the pressure changes by +0.91 and −0.81 GPa, which is a bulk modulus of 43.0 GPa. Each 1% of volume changes a by 0.27%, b by 0.39% and c by 0.40%, and the angles too.", "The integral of the spin density's size, which is 0.11 μB per atom, changes by −11.84% when squeezed and by +12.97% when stretched, so d ln m/d ln V is 6.20.", "The remaining notes are on the crystal's structure and ground state.", "DFT often gives a metal weak moments that the real one lacks, so this one's may not be real."]}, "run_times": {"this_property": ["r²SCAN+rVV10 relaxation in a fixed cell, 9 runs (14 atoms, 225 k-points, spin-polarised): from 57 s (3 steps) to 2.2 min (5 steps) on 16 vCPUs (AMD EPYC), summing to 14 min."]}}